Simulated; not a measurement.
{"formula": "Y6GeTe3S2", "space_group": "C2/m", "property": "Bader charges", "method": {"name": "r²SCAN+rVV10, with Bader's analysis of the density", "program": "our DFT code", "known_error": "In our tests on over 100 crystals, our DFT code's and VASP's mean charges of an element differed by 0.01 e in the median, and by about 0.3 e at most, in perchlorates, where our DFT code's match a calculation with all the electrons."}, "notes": ["A Bader charge is not an oxidation state: in a salt it's usually smaller, and in an alloy it also counts how the atoms share the space.", "Our own script averages the atoms' charges, and gives any maximum of the density on a bond between two like atoms of a non-metal or metalloid to those atoms.", "Electrons between the atoms, as in an electride, count as an atom's unless the density has a maximum there.", "The values leave out spin–orbit coupling."], "values": {"mean_charges_e": {"Y": 1.69, "Ge": -2.3, "Te": -1.44, "S": -1.74}, "mean_basin_volumes_Å3": {"Y": 16.4, "Ge": 34.3, "Te": 39.2, "S": 28.5}}, "structure": {"cell": {"a": 7.121, "b": 12.331, "c": 7.39, "beta": 108.7}, "sites": [["Y", "4i", 0.2642, 0, 0.7888], ["Y", "8j", 0.2379, 0.1671, 0.2122], ["Ge", "2a", 0, 0, 0], ["Te", "2d", 0, 0.5, 0.5], ["Te", "4h", 0, 0.1662, 0.5], ["S", "4g", 0, 0.3332, 0]], "relaxed_in": "r²SCAN+rVV10", "starting_structure": "a calculated one from the Alexandria database"}, "ground_state": {"method": "r²SCAN+rVV10", "program": "our DFT code", "energy_above_hull_meV_per_atom": 17, "magnetic_order": "none"}, "run_times": {"this_property": ["Our DFT code, r²SCAN+rVV10 single point with Bader charges (12 atoms, 288 k-points): 26 s on 16 vCPUs (AMD EPYC)."]}}